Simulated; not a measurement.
{"formula": "Bi4Te5Se", "space_group": "C2/m", "property": "relaxed structure and formation energy", "method": {"name": "r²SCAN+rVV10", "program": "dft", "known_error": "On compounds with a large volume per atom in our tests, it missed measured formation enthalpies by 0.06 eV per atom and volumes by 1.7% on average. Its competing phases and elements may have used any of our builds. Put on one zero, their energies agreed within 0.13 meV per atom in nine of ten, but about one magnetic run in fifty ended in another state."}, "notes": ["A learned potential took the relaxation's first steps, and DFT finished it. No distortion of lower symmetry was looked for, except any that an order of spins or orbitals brings, so the crystal may be unstable against one.", "The hull is built from a list of measured and predicted phases of these elements, in the same method. Most of those were relaxed by a learned potential and then loosely by DFT, which in a few left the potential's cell as it was.", "Without spin–orbit coupling, which lowers free atoms of Tl, Pb, Bi and Po, the cohesive energy is too high.", "A label such as Bi1 counts that element's sites, in the structure's order.", "The formation energy is relative to rhombohedral Bi, trigonal Te and trigonal Se.", "Our list of phases has no other structure of this formula, so none was compared."], "caution": "Some of these results are doubtful; see the notes after them.", "structure": {"cell": {"a": 19.264, "b": 4.36, "c": 8.583, "beta": 103.84}, "sites": [["Bi", "4i", 0.1726, 0, 0.5785], ["Bi", "4i", 0.484, 0, 0.2442], ["Te", "2a", 0, 0, 0], ["Te", "4i", 0.3309, 0, 0.6853], ["Te", "4i", 0.3305, 0, 0.1561], ["Se", "2c", 0, 0, 0.5]], "relaxed_in": "r²SCAN+rVV10", "before_relaxation": {"source": "a calculated one from the Alexandria database", "space_group": "C2/m", "cell": {"a": 19.517, "b": 4.407, "c": 8.747, "beta": 102.69}, "sites": [["Bi", "4i", 0.1715, 0, 0.5739], ["Bi", "4i", 0.4863, 0, 0.2457], ["Te", "2a", 0, 0, 0], ["Te", "4i", 0.3286, 0, 0.6847], ["Te", "4i", 0.3341, 0, 0.1669], ["Se", "2c", 0, 0, 0.5]]}}, "values": {"formation_energy_eV_per_atom": -0.206, "energy_above_hull_meV_per_atom": 99, "cohesive_energy_eV_per_atom": 2.75, "band_gap_eV": 0.0, "states_at_fermi_level_per_eV_per_atom": 0.04, "unenhanced_sommerfeld_coefficient_mJ_per_K2_per_mol_of_atoms": 0.09, "density_g_per_cm3": 7.37, "volume_Å3_per_atom": 35.0, "magnetic_order": "none", "formation_energy_with_spin_orbit_eV_per_atom": -0.14, "band_gap_with_spin_orbit_eV": 0.0, "states_at_fermi_level_with_spin_orbit_per_eV_per_atom": 0.19, "dimensions_of_bonding": 3, "is_polar": false, "nearest_neighbours_Å": {"Bi–Te": 2.87, "Bi–Se": 3.06}, "neighbours": {"Bi1": "5 Te (1 at 2.97, 2 at 3.13 and 2 at 3.16 Å) and 1 Se at 3.23 Å [BiTe₅Se octahedron, angles 87 to 94°]", "Bi2": "4 Te (1 at 2.87, 2 at 3.09 and 1 at 3.47 Å) and 2 Se at 3.06 Å [BiTe₄Se₂ octahedron, uneven bonds, angles 82 to 96°]", "Te1": "4 Bi at 3.09 Å", "Te2": "4 Bi (1 at 2.97, 2 at 3.13 and 1 at 3.47 Å)", "Te3": "3 Bi (1 at 2.87 and 2 at 3.16 Å)", "Se": "6 Bi (4 at 3.06 and 2 at 3.23 Å)"}, "lowest_mixture_of_other_formulas": [{"formula": "Bi2Te3", "space_group": "R-3m", "share_of_atoms": 0.5, "formation_energy_eV_per_atom": -0.268, "structure_is_from": "the Materials Project"}, {"formula": "Bi2Te2Se", "space_group": "R-3m", "share_of_atoms": 0.5, "formation_energy_eV_per_atom": -0.343, "structure_is_from": "the Materials Project"}], "energy_above_that_mixture_meV_per_atom": 99}, "notes_on_the_results": {"notes": ["The values with spin–orbit coupling rest on a further run, with no atom moved. All the others leave it out. In our tests on four compounds of Pb, formation energies lay 0.12 eV per atom below measured enthalpies on average without the coupling, and 0.03 below with it. The coupling's change in the states at the Fermi level is only rough, above all near a band's edge, since its tetrahedra aren't corrected for the bands' curvature. The states vary steeply with energy near the Fermi level, so their average can be far from the density at that level itself.", "The states at the Fermi level are averaged over about 0.1 eV. Its bands overlap so little that this average may be what gives it most of them, so they and the Sommerfeld coefficient are only rough.", "Through its 5 Te and 1 Se, Bi1 shares edges with 8 Bi, and corners with 2 Bi (Bi–Te/Se–Bi 172 to 180°). Through its 4 Te and 2 Se, Bi2 shares edges with 8 Bi, and corners with 5 Bi (Bi–Se/Te–Bi 172 to 180°).", "No moments survive from a start with parallel spins.", "It has no gap, as the valence and conduction bands overlap, by at least 0.06 eV.", "With spin–orbit coupling it has no gap, as the valence and conduction bands overlap by at least 0.32 eV. Without it there is none, as they overlap by at least 0.06 eV. The two overlaps come from different k-points, so a change in them needn't all be the coupling's.", "Its bands, in r²SCAN+rVV10, touch or overlap only slightly, and that functional can close a real gap."]}, "run_times": {"relaxation_and_ground_state": ["The learned potential PET-MAD, first guess at the structure, which DFT may not use (10 atoms): 9 s on 4 vCPUs (Intel Xeon).", "r²SCAN+rVV10 single point, 2 runs (10 atoms): 13 s (96 k-points, light settings) and 14 s (36 k-points, spin-polarised) on 4 vCPUs (AMD EPYC).", "r²SCAN+rVV10 single point, 2 runs (10 atoms): 9 s (96 k-points, spin-polarised, light settings) and 13 s (288 k-points) on 16 vCPUs (AMD EPYC).", "r²SCAN+rVV10 relaxation (10 atoms, 135 k-points, 10 steps): 25 s on 16 vCPUs (AMD EPYC).", "r²SCAN+rVV10 single point with band energies, 2 runs (10 atoms, 135 k-points): 13 s (bands at 52 k-points) and 14 s (bands at 196 k-points) on 16 vCPUs (AMD EPYC).", "r²SCAN+rVV10 single point with density of states (10 atoms, 80 k-points, 640-point k-mesh for the density of states): 13 s on 16 vCPUs (AMD EPYC).", "r²SCAN+rVV10+SOC single point with density of states (10 atoms, 80 k-points, 640-point k-mesh for the density of states): 59 s on 16 vCPUs (AMD EPYC).", "r²SCAN+rVV10+SOC single point with band energies (10 atoms, 80 k-points, bands at 10 k-points): 23 s on 16 vCPUs (AMD EPYC).", "Together these used 47 vCPU-minutes."]}}